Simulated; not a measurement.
{"film": "amorphous Ga–Zn oxide (Ga:Zn = 1:1)", "defect": "one H in an oxygen vacancy", "method": "Plane-wave PAW DFT in VASP 6.6.1, with the potentials In_d, Ga_d_GW, Zn, O and H, at 450 eV, in a periodic amorphous cell of about 72 metal atoms, made self-consistent at the one k-point (¼, ¼, ¼). Each run begins with a rough one in PBEsol, which in a charged cell gives a BRMIX warning, as it starts from neutral atoms. Every run is a single point at a structure that r²SCAN relaxed in our DFT code, in a cell that a learned potential had quenched. A defect's structure is a minimum from a search about one site. It needn't be the lowest there, nor its charge the stable one. The cell has one defect for about 100 O, and a uniform background cancels any charge. Its O are matched to the perfect film's by the least movement, which also names any vacant site, and a distance from the defect is from the nearest of that site and its H. r²SCAN and LAK are meta-GGAs, and HSE06 is a screened hybrid. A hyperfine coupling, as ESR or ENDOR sees it, is between the cell's one unpaired electron and a nucleus, with the atoms at rest, scalar relativity and no spin–orbit coupling. It has an isotropic (Fermi contact) part and a dipolar one, and its principal values include both. The core's polarisation is included for O, and left out for the metals. The nuclear g-factors are 5.586 for ¹H, −0.758 for ¹⁷O, 1.231 for ¹¹⁵In, 1.344 for ⁶⁹Ga and 0.350 for ⁶⁷Zn, from PySCF's table. An atom's spin is that within its own sphere, so the atoms' spins add up to less than one, and H's small sphere holds only about 37% of a neutral H atom's. The spread is the share of the atoms over which the spin lies, by the participation ratio of their spins' sizes. The pattern's standard deviation is that in field of all the ESR lines together, resolved splittings included, from the couplings of all the cell's In, Ga and H, taken as those isotopes, over all directions, at a g of 2 and in a much greater field. It isn't one line's width, and where one nucleus gives most of it, ESR may see separate lines. In, Ga and Zn count as bonded to O within 2.65, 2.35 and 2.5 Å, and to H within 2.45, 2.2 and 2.25, and H to O within 1.3.", "film's_making": "The film is modelled by 8 cubic, periodic and stoichiometric cells of 162 atoms, with no surface and no hydrogen of their own. A learned potential cooled each from a melt, at 10 K/ps from 1,900 to 700 K, at no pressure. r²SCAN relaxed the cells to zero pressure, though a cube keeps a shear stress of about 1 GPa, and aged them: it put a vacancy (neutral, and +2) or a proton at each O, or a hydride beside each metal atom, relaxed, undid that and relaxed again, and kept any form that was over 0.04 eV lower with no O–O or metal–metal bond. A wider search can still find lower ones. A sputtered or ALD film isn't made so, and its structure may differ.", "known_errors": "Such a form is almost never the stable one, and many sites have none. Of about 2,100, 99% lay over the mean of the two neighbouring charges in HSE06, and a neutral H atom by 1.7 to 3.2 eV. In eight small radicals in r²SCAN, each element's largest principal values were on average within 3% of those of PySCF with all electrons. In another, whose spin lies in a p orbital of O, r²SCAN's isotropic part there was 50% too large, and HSE06's 4%. At a Zn with spin in its d shell, the core's term that is left out can exceed the isotropic coupling. In six defects' cells in r²SCAN, four k-points moved the largest isotropic coupling by at most 3%, though in three the gap closed, so a larger cell, which wasn't tried, might not hold the electron so. LAK's and HSE06's values are at r²SCAN's structure, and would differ at their own. No second code has repeated a film.", "lab_check": "Against the largest principal values at ten nuclei, of interstitial Zn in ZnSe, H in CaF₂, muonium in MgO and the radicals ZnH, GaO and InO, HSE06's median miss was 5%, with eight within 30%, which passes our bars of 15% and three quarters. r²SCAN's was 5%, and LAK's 6%. But the only Ga and In among them, in GaO and InO, were 46 and 68% too small in HSE06, 30 and 44% in r²SCAN, and 10 and 12% in LAK. We found no measured coupling of a vacancy, or in a film.", "series": "Hyperfine couplings: single H atoms in oxygen vacancies in amorphous Ga–Zn oxide (Ga:Zn = 1:1)", "cell": {"name": "cell 2, site 102", "atoms_with_no_defect": "Ga36 Zn36 O90", "side_Å": 12.53, "film's_density_g/cm³": 5.17}, "charge": "0", "hydrogen_is": "H on metal", "metals_about_the_vacant_site_in_the_perfect_film": "Ga3", "atoms_within_4_Å_of_the_defect_or_described_below,_by_their_numbers_in_this_cell,_xyz_in_Å": "the vacant site: -0.01 -0.03 -0.33; H 161: 0.00 0.00 0.00; Ga 24: -0.92 0.64 1.14; Ga 19: 0.99 -1.52 -0.76; O 139: 0.27 -0.44 -2.24; Ga 23: 0.91 1.26 -2.00; O 130: 0.84 -2.18 0.95; O 101: 0.00 2.22 1.50; O 109: -0.94 -0.62 2.50; O 142: -2.49 1.21 0.36; O 107: -0.63 2.31 -1.77; O 104: 2.17 0.07 1.91; O 126: 2.13 1.91 -0.88; Zn 36: 2.08 1.86 1.05; Ga 9: 0.91 -1.21 2.59; O 110: 2.82 -1.13 -0.88; Zn 64: -2.57 1.46 -1.57; O 133: -1.84 -2.69 0.05; O 108: 0.32 -2.89 -1.87; Zn 71: -0.51 3.43 -0.01; Ga 29: -0.59 -1.80 -3.31; Zn 46: -1.96 -2.23 1.96; Zn 58: 3.75 -0.49 0.82; Ga 1: 2.19 0.37 -4.09; Ga 21: 3.21 3.53 -3.97; O 123: 3.43 1.71 -4.24", "about_this_form": ["A wider search in r²SCAN has since found a lower form at this site and charge."], "electrons": "one more than O²⁻, OH⁻, H⁻ and H₂ need", "energy_over_the_mean_of_the_two_neighbouring_charges'_forms_in_HSE06_in_dft,_which_is_positive_if_this_form_is_never_the_stable_one_eV": 1.55, "spin's_spread": {"r²SCAN": 0.043, "LAK": 0.043, "HSE06": 0.039}, "atom_with_the_most_spin_in_its_sphere": {"r²SCAN": "Ga 1", "LAK": "Ga 1", "HSE06": "Ga 1"}, "nuclei,_which_are_any_H_and_the_atoms_with_the_most_spin_or_contact_density": [{"nucleus": "¹H of atom 161", "neighbours_(and_how_many_O_each_metal_has)": "Ga at 1.60 Å (3 O), Ga at 1.97 Å (4 O); nearest O at 2.30 and 2.52 Å", "spin_in_s,_p_and_d": {"r²SCAN": "0.002 0.000 0.000", "LAK": "0.001 0.000 0.000", "HSE06": "0.001 0.000 0.000"}, "isotropic_coupling_MHz": {"r²SCAN": 6.7, "LAK": 5.7, "HSE06": 5.4}, "principal_values_MHz": {"r²SCAN": [4.7, 5.7, 9.7], "LAK": [3.7, 4.7, 8.8], "HSE06": [3.4, 4.3, 8.5]}}, {"nucleus": "⁶⁹Ga of atom 1", "neighbours": "O at 1.83, 1.83 and 1.92 Å; nearest metal Ga at 2.61 Å", "from_the_defect_Å": 4.38, "in_the_perfect_film": "O at 1.81, 1.82, 1.84 and 1.91 Å; nearest metal Zn at 2.98 Å", "moved_from_there_Å": 0.22, "spin_in_s,_p_and_d": {"r²SCAN": "0.083 0.096 0.012", "LAK": "0.087 0.100 0.011", "HSE06": "0.087 0.102 0.014"}, "isotropic_coupling_MHz": {"r²SCAN": 1594, "LAK": 1660, "HSE06": 1654}, "principal_values_MHz": {"r²SCAN": [1528, 1532, 1722], "LAK": [1588, 1592, 1799], "HSE06": [1584, 1588, 1790]}}, {"nucleus": "¹⁷O of atom 139", "neighbours_(and_how_many_O_each_metal_has)": "Ga at 1.84 Å (3 O), Ga at 1.93 Å (5 O), Ga at 1.97 Å (4 O)", "from_the_defect_Å": 1.97, "in_the_perfect_film": "Ga at 1.84 Å (4 O), Ga at 1.85 Å (4 O), Ga at 2.01 Å (5 O)", "moved_from_there_Å": 0.92, "spin_in_s,_p_and_d": {"r²SCAN": "0.010 0.131 0.000", "LAK": "0.011 0.133 0.000", "HSE06": "0.011 0.128 0.000"}, "isotropic_coupling_MHz": {"r²SCAN": -87, "LAK": -94, "HSE06": -86}, "principal_values_MHz": {"r²SCAN": [-61, -61, -140], "LAK": [-69, -70, -144], "HSE06": [-59, -60, -138]}}, {"nucleus": "⁶⁹Ga of atom 23", "neighbours": "O at 1.78, 1.84 and 1.88 Å; nearest metal Ga at 2.61 Å", "from_the_defect_Å": 2.3, "in_the_perfect_film": "O at 1.79, 1.85, 1.85 and 1.85 Å; nearest metal Ga at 2.88 Å", "moved_from_there_Å": 0.5, "spin_in_s,_p_and_d": {"r²SCAN": "0.036 0.069 0.021", "LAK": "0.035 0.069 0.021", "HSE06": "0.038 0.074 0.022"}, "isotropic_coupling_MHz": {"r²SCAN": 668, "LAK": 636, "HSE06": 689}, "principal_values_MHz": {"r²SCAN": [613, 621, 770], "LAK": [578, 584, 746], "HSE06": [632, 639, 797]}}, {"nucleus": "¹⁷O of atom 123", "neighbours_(and_how_many_O_each_metal_has)": "Ga at 1.83 Å (3 O), Ga at 1.86 Å (4 O), Zn at 1.94 Å (4 O)", "from_the_defect_Å": 5.49, "in_the_perfect_film": "Ga at 1.81 Å (4 O), Ga at 1.85 Å (4 O), Zn at 1.96 Å (4 O)", "moved_from_there_Å": 0.46, "spin_in_s,_p_and_d": {"r²SCAN": "0.005 0.091 0.000", "LAK": "0.005 0.091 0.000", "HSE06": "0.005 0.087 0.000"}, "isotropic_coupling_MHz": {"r²SCAN": -42.5, "LAK": -45.9, "HSE06": -40.1}, "principal_values_MHz": {"r²SCAN": [-24.1, -24.3, -79.2], "LAK": [-28.4, -29.0, -80.4], "HSE06": [-22.1, -22.4, -75.6]}}, {"nucleus": "⁶⁷Zn of atom 36", "neighbours": "O at 1.93, 1.99, 2.01, 2.15 and 2.17 Å; nearest metal Zn at 2.76 Å", "from_the_defect_Å": 2.98, "in_the_perfect_film": "O at 1.94, 2.00, 2.01, 2.12 and 2.19 Å; nearest metal Zn at 2.76 Å", "moved_from_there_Å": 0.03, "spin_in_s,_p_and_d": {"r²SCAN": "0.003 0.003 0.004", "LAK": "0.003 0.003 0.003", "HSE06": "0.002 0.003 0.002"}, "isotropic_coupling_MHz": {"r²SCAN": 11.7, "LAK": 11.2, "HSE06": 10.3}, "principal_values_MHz": {"r²SCAN": [10.6, 10.7, 13.7], "LAK": [10.2, 10.3, 13.3], "HSE06": [9.4, 9.5, 12.0]}}, {"nucleus": "⁶⁹Ga of atom 21", "neighbours": "O at 1.83, 1.85, 1.86 and 1.92 Å; nearest metal Zn at 2.93 Å", "from_the_defect_Å": 6.03, "in_the_perfect_film": "O at 1.84, 1.85, 1.85 and 1.89 Å; nearest metal Zn at 2.90 Å", "moved_from_there_Å": 0.13, "spin_in_s,_p_and_d": {"r²SCAN": "-0.001 -0.002 0.000", "LAK": "-0.001 -0.002 0.000", "HSE06": "-0.001 -0.001 0.000"}, "isotropic_coupling_MHz": {"r²SCAN": -17.5, "LAK": -20.2, "HSE06": -16.3}, "principal_values_MHz": {"r²SCAN": [-16.9, -17.5, -18.1], "LAK": [-19.5, -20.2, -20.9], "HSE06": [-15.9, -16.3, -16.8]}}], "ESR_pattern's_standard_deviation_mT": {"whole": {"r²SCAN": 69.2, "LAK": 71.2, "HSE06": 71.7}, "without_the_nucleus_that_adds_most": {"r²SCAN": 26.8, "LAK": 25.6, "HSE06": 27.7}}, "run_times": ["r²SCAN single point with spin, and hyperfine couplings, in VASP (162 atoms): 1,673 s on 16 vCPUs (AMD EPYC).", "LAK single point with spin, and hyperfine couplings, in VASP (162 atoms): 1,605 s on 16 vCPUs (AMD EPYC).", "HSE06 single point with spin, and hyperfine couplings, in VASP (162 atoms): 3,633 s on 32 vCPUs (AMD EPYC)."]}